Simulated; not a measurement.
{"step": "AlH(CH3)I* → Al(CH3)I* + H*", "face": "γ-TiAl(110)", "about": "Part of a network of reactions for the thermal atomic layer deposition of TiAl on itself. The slab was cut from the crystal at rev-vdW-DF2's lattice (a = 2.808, c = 4.064 Å), and is 8.4 Å thick, with its lowest 57% of atoms held and Al outermost. Its indices are those of the usual four-atom cell, whose a is √2 times that one. In rev-vdW-DF2 it had the lowest surface energy, by only 1 to 3%, of 8 endings of 5 low-index faces that aren't polar, each in its smallest cell, at chemical potentials midway between those of the film's equilibria with its two neighbouring solids. In rev-vdW-DF2's tests of this slab with Cl, CO and an adatom, a finer k-mesh than the energies' moved an energy of adsorption by up to 0.02 eV (1.3%), a wider cell (where the site was the same) by 0.02 eV (1.4%), and more held layers by 0.09 eV (6.0%), where the percentages are of those energies' mean size. The film is taken to be this form of the crystal, though it may grow in another, or be amorphous. The clean slab has no moment in rev-vdW-DF2, but r²SCAN+rVV10 has a magnetic state that is 5 meV an atom lower, which isn't used.", "method": "Plane-wave PAW DFT in our DFT code. rev-vdW-DF2 made the structures and vibrations, from starts that learned potentials proposed, and r²SCAN+rVV10, optB88-vdW and RPBE are single points on those structures. optB88-vdW is close kin to rev-vdW-DF2, so their agreement shows little, and RPBE has no dispersion, so it binds large fragments too weakly. A star marks what is adsorbed. Each fragment is alone in its cell on a clean face, where a film that grows is crowded and rough. Energies are electronic, with no zero-point energy unless they say so. The slab is Al48Ti36, with its lowest 48 atoms held, in a cell of 1.37 nm² by 25 Å, with a dipole correction. Its k-mesh is 2×2 shifted for structures and 3×3 for energies, which are extrapolated from a Gaussian smearing of 0.2 eV. Each energy had a search for lower electronic states. rev-vdW-DF2's also tested for a magnet, and the other methods have spin only where it found one. Wavenumbers are with the slab held still, so by the reduced mass the stretch of a bond to one of its atoms is too low, by up to about half where that atom is much the lighter. Reactants and products are each at their lowest found, and apart, from runs that aren't among those timed here. Free molecules and solids were relaxed in rev-vdW-DF2 too, in cells and meshes of their own, and each method has one cutoff for them and the slab. Atoms count as bonded within 1.22 times the sum of their covalent radii plus 0.1 Å, and hollows of different stacking aren't told apart.", "search": "The learned potential PET-MAD began 18 scans and 40 guesses with the bonds half made, and refined the lowest, which it also tried at 24 other places. Another learned potential climbed from 32 copies of the lowest tops. DFT tried 3 of the lowest paths, and a lower one may exist. Moves between sites and conformers are taken to be faster than the step. One calculator jumped between all these structures, which is the likely cause of any warning on its trajectory's energy.", "known_errors": ["Against 15 barriers of small molecules on Ru, Rh, Ir and NiAl, derived from measurements (three are those of functionals that match molecular beams, one of them RPBE), the mean absolute error was 0.41 eV (46% of the mean size) in rev-vdW-DF2, 0.50 (55%) in r²SCAN+rVV10, 0.35 (39%) in optB88-vdW and 0.16 (18%) in RPBE. On average rev-vdW-DF2 put the 7 from the gas 0.56 eV (77%) too low, the 5 splittings on the surface 0.29 eV (31%) too low and the 3 recombinations 0.28 eV (22%) too high. In rev-vdW-DF2, 29 differences between them of over 0.2 eV (0.87 on average) were 58% off, and 86% had the right sign. So rev-vdW-DF2 missed our pass mark (0.2 eV and 25%, with differences under 50% off and 85% right in sign). RPBE met it. Trends between faces are barely tested. No measured case had a halogen, a precursor or a large ligand, or was on Mo or a silicide.", "In all 26 whole reactions that were checked against tabulated enthalpies (of metal halides, carbonyls and RuO₄), all four methods put the way from the gaseous precursor to the film too far uphill, by a mean 1.6 to 1.9 eV a molecule (47% to 57% of the mean size). Their spread doesn't show this error, and how it's shared among the steps is unknown.", "A random 162 steps were searched again on PET-MAD alone, about three times as hard and from another seed. In rev-vdW-DF2 its top was over 0.1 eV lower (about 14% of a typical barrier) in 24, and that much higher in 11. Only 10 of the lower ones were converged saddles that lead to the products, and those were at most 0.5 eV lower.", "As a test of the program alone, VASP made r²SCAN+rVV10 single points on the same structures for 1099 steps of smaller fragments without spin. Its barriers differed from our DFT code's by a mean 0.004 eV (0.6% of their mean size), and by at most 0.03."], "outcome": "The top is a saddle that was converged on DFT's forces, with a negative curvature along its mode. DFT relaxations from its two sides gave the structures before and after it. Those could stop at 0.05 eV/Å, so either may be a shelf and no true minimum. The saddle's mode hardly changes the reacting Al–H distance, so it's mainly another motion, such as a turn, a slide or an approach to the slab.", "top_above_the_reactants_eV": {"rev-vdW-DF2": 0.01, "r²SCAN+rVV10": 0.05, "optB88-vdW": 0.06, "RPBE": 0.12, "range": "0.11 eV, of values near zero (0.05 eV without RPBE)"}, "top_above_the_free_molecule_eV": {"rev-vdW-DF2": -1.89, "r²SCAN+rVV10": -2.05, "optB88-vdW": -1.82, "RPBE": -1.12, "range": "0.93 eV, 54% of their mean size (0.23 eV without RPBE)", "signs": "agree"}, "reaction_energy_eV": {"rev-vdW-DF2": -0.5, "r²SCAN+rVV10": -0.54, "optB88-vdW": -0.45, "RPBE": -0.42, "range": "0.12 eV, 25% of their mean size (0.09 eV without RPBE)", "signs": "agree"}, "rates": {"about": "By transition-state theory, at kT/h over the highest in free energy of the top and the two sides, with no tunnelling, diffusion or count of equivalent paths. Where two fragments meet, a constant is per site, and is to be multiplied by both coverages. The adsorbate's atoms vibrate harmonically on a rigid slab, with imaginary modes and those under 50 cm⁻¹ raised to that, which understates the entropy of what is loosely bound.", "°C": [200, 300, 400], "forward": {"rev-vdW-DF2_zero_point_change_to_the_top_eV": -0.03, "rev-vdW-DF2_prefactor_over_the_top_at_300_°C_per_s": "2.4e+12", "log10_rate_constant_per_s": {"rev-vdW-DF2": [12.6, 12.6, 12.6], "r²SCAN+rVV10": [12.1, 12.2, 12.3], "optB88-vdW": [12.0, 12.1, 12.2], "RPBE": [11.4, 11.6, 11.7], "range": [1.2, 1.0, 0.9], "range_without_RPBE": [0.6, 0.5, 0.4]}}, "backward": {"rev-vdW-DF2_zero_point_change_to_the_top_eV": -0.03, "rev-vdW-DF2_prefactor_over_the_top_at_300_°C_per_s": "2.0e+12", "log10_rate_constant_per_s": {"rev-vdW-DF2": [7.1, 8.0, 8.6], "r²SCAN+rVV10": [6.3, 7.3, 8.1], "optB88-vdW": [7.1, 8.0, 8.7], "RPBE": [6.7, 7.7, 8.4], "range": [0.8, 0.7, 0.6], "range_without_RPBE": [0.8, 0.7, 0.6]}}, "from_the_gas": {"about": "Of an ideal gas that is trapped at every collision, and then either leaves or takes this step, on 15 sites a nm².", "collisions_per_site_and_s_at_10_Pa": [6200.0, 5600.0, 5200.0], "log10_chance_per_collision": {"rev-vdW-DF2": [0.0, 0.0, 0.0], "r²SCAN+rVV10": [0.0, 0.0, 0.0], "optB88-vdW": [0.0, 0.0, 0.0], "RPBE": [0.0, 0.0, 0.0], "range": [0.0, 0.0, 0.0], "range_without_RPBE": [0.0, 0.0, 0.0]}}}, "in_rev-vdW-DF2": {"apart": {"AlH(CH3)I*": "Al to 4 Al and 1 Ti; H to 1 Al; I to 1 Al", "Al(CH3)I*": "Al to 4 Al and 1 Ti; I to 1 Al", "H*": "H to 1 Al and 2 Ti"}, "along_the_path": {"before": {"eV_against_the_top_on_the_structures_mesh": 0.0, "parting_Al1–H6_Å": 1.88, "bonded": "Al to 2 Al and 2 Ti; H to 1 Ti; I to 1 Al"}, "top": {"eV_against_the_top_on_the_structures_mesh": 0.0, "parting_Al1–H6_Å": 1.91, "bonded": "Al to 2 Al and 2 Ti; H to 1 Al and 1 Ti; I to 1 Al"}, "after": {"eV_against_the_top_on_the_structures_mesh": -0.47, "parting_Al1–H6_Å": 2.96, "bonded": "Al to 2 Al and 2 Ti; H to 1 Al and 2 Ti; I to 1 Al"}}, "at_the_top": {"bonds_to_the_slab_Å": {"Al1–Al(s)": [2.68, 2.69], "Al1–Ti(s)": [2.7, 2.97], "H6–Ti(s)": [1.86], "H6–Al(s)": [2.01], "I7–Al(s)": [2.76]}, "own_bonds_Å": {"Al1–C2": 1.97, "C2–H3": 1.1, "C2–H4": 1.1, "C2–H5": 1.1, "Al1–H6": 1.91, "Al1–I7": 3.0}, "bader_charge_e": -1.09, "bader_charges_e": {"Al1": 1.1, "C2": -0.72, "H3": 0.01, "H4": 0.01, "H5": -0.01, "H6": -0.79, "I7": -0.69}, "work_function_eV": {"clean": 4.29, "with_it": 4.46}, "d_band_centre_of_the_bonded_atoms_when_clean_eV": 1.13, "largest_move_of_a_slab_atom_Å": 0.41, "wavenumbers_cm-1": "3 33 47 97 115 135 149 202 223 509 605 625 645 662 1170 1298 1387 1391 2923 3000 3008", "structure_Å": "Al1 0.00 0.00 1.34; C2 0.91 -0.21 3.08; H3 0.77 0.70 3.69; H4 0.47 -1.05 3.63; H5 1.99 -0.40 2.99; H6 -0.46 1.71 0.64; I7 -2.60 0.52 2.76; Ti(s) -0.05 -1.58 -1.18; Ti(s) -0.10 1.14 -1.10; Al(s) 2.26 -0.24 -0.06; Al(s) -2.38 -0.33 0.14; Al(s) -2.16 2.59 0.02"}}, "notes": ["No barrier was sought between the gas and its adsorbed state."], "doubts": ["Some of these results are doubtful; see the notes after them."], "notes_on_the_results": {"doubts": ["On a rigid slab the saddle has no imaginary mode, so its lowest one is left out of the rates."]}, "run_times": ["a search for a fragment's poses with the learned potential PET-MAD (91 atoms): 798 s on 16 vCPUs (AMD EPYC).", "a search for a step's saddles with the learned potential PET-MAD (91 atoms): 1,338 s on 16 vCPUs (AMD EPYC).", "rev-vdW-DF2 search for a saddle and its ends in our DFT code, with the learned potential PET-MAD choosing the steps, 2 runs (91 atoms): 131 to 801 s each on 16 vCPUs (AMD EPYC, Intel Xeon).", "rev-vdW-DF2 relaxation of a slab in our DFT code (84 atoms): 24 s on 16 vCPUs (AMD EPYC).", "rev-vdW-DF2 single point on a slab in our DFT code, with a search for lower electronic states, 3 runs (84 to 91 atoms): 22 to 320 s each on 16 vCPUs (AMD EPYC).", "r²SCAN+rVV10 single point on a slab in our DFT code, with a search for lower electronic states, 2 runs (84 to 91 atoms): 85 to 126 s each on 16 vCPUs (AMD EPYC).", "optB88-vdW single point on a slab in our DFT code, with a search for lower electronic states, 2 runs (84 to 91 atoms): 35 to 76 s each on 16 vCPUs (AMD EPYC, Intel Xeon).", "RPBE single point on a slab in our DFT code, with a search for lower electronic states, 2 runs (84 to 91 atoms): 26 to 46 s each on 16 vCPUs (AMD EPYC).", "searches for saddles and their ends with a learned potential, and not DFT (91 atoms): 25 s on one shared H100.", "rev-vdW-DF2 force constants of an adsorbate by finite differences in our DFT code, 2 runs (91 atoms): 221 to 406 s each on 16 vCPUs (AMD EPYC)."]}